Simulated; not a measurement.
{"formula": "NaCuUS3", "space_group": "Cmcm", "property": "relaxed structure and formation energy", "method": {"name": "r²SCAN", "program": "dft", "known_error": "On compounds of Pa to Cm in our tests, with or without rVV10, it missed over 50 measured formation enthalpies by 0.07 to 0.08 eV per atom and 147 volumes by 2.2% on average. Its competing phases and elements may have used any of our builds. Put on one zero, their energies agreed within 0.13 meV per atom in nine of ten, but about one magnetic run in fifty ended in another state."}, "notes": ["A learned potential took the relaxation's first steps, and DFT finished it. No distortion of lower symmetry was looked for, except any that an order of spins or orbitals brings, so the crystal may be unstable against one.", "The values with spin–orbit coupling rest on a further run, with no atom moved and the spins started along c. All the others leave it out. With Pa to Cm we haven't tested the coupling's effect on the formation energy against measurement, and it can differ much between functionals and between programs.", "The hull is built from a list of measured and predicted phases of these elements, in the same method. Most of those were relaxed by a learned potential and then loosely by DFT, which in a few left the potential's cell as it was.", "In our tests the cohesive energies of 22 transition metals missed by 0.4 eV per atom on average, and a compound carries its elements' errors in proportion.", "In our tests the cohesive energies of Th to Cm missed by up to 1 eV per atom.", "A label such as S1 counts that element's sites, in the structure's order.", "The formation energy is relative to bcc Na, fcc Cu, α-U and orthorhombic S₈.", "Our list of phases has no other structure of this formula, so none was compared.", "A partly filled 5f shell has several states in r²SCAN, and a calculation can end in one that is up to 0.1 eV per atom above the lowest, with another gap and another ranking of the magnetic orders.", "The moments on uranium are the spins alone, without the orbital moment, which opposes the spin and is usually as large or larger. The real moments on uranium, and their order, may be quite different, or they may vanish.", "Uranium has no stable isotope, so this crystal is radioactive.", "With spin–orbit coupling a gap in r²SCAN is usually too narrow, so it needn't be nearer the real one than the gap without.", "r²SCAN can choose the wrong magnetic order, or give one to a crystal that really has none."], "caution": "Some of these results are doubtful; see the notes after them.", "structure": {"cell": {"a": 3.92, "b": 12.781, "c": 10.392}, "sites": [["Na", "4c", 0, 0.2505, 0.25], ["Cu", "4c", 0, 0.5286, 0.25], ["U", "4a", 0, 0, 0], ["S", "4c", 0, 0.9254, 0.25], ["S", "8f", 0, 0.3656, 0.5733]], "relaxed_in": "r²SCAN", "before_relaxation": {"source": "a calculated one from the Alexandria database", "space_group": "Cmcm", "cell": {"a": 3.906, "b": 12.948, "c": 10.297}, "sites": [["Na", "4c", 0, 0.2494, 0.25], ["Cu", "4c", 0, 0.5281, 0.25], ["U", "4a", 0, 0, 0], ["S", "4c", 0, 0.9249, 0.25], ["S", "8f", 0, 0.3674, 0.5699]]}}, "values": {"formation_energy_eV_per_atom": -1.415, "energy_above_hull_meV_per_atom": 0, "cohesive_energy_eV_per_atom": 4.63, "band_gap_eV": 0.39, "gap_is_direct": false, "least_direct_gap_eV": 0.53, "density_g_per_cm3": 5.37, "volume_Å3_per_atom": 21.7, "magnetic_order": "ferromagnetic", "kind_of_order_is_decided_in_this_method": false, "net_moment_μB_per_formula_unit": 2.0, "formation_energy_with_spin_orbit_eV_per_atom": -1.417, "band_gap_with_spin_orbit_eV": 0.0, "dimensions_of_bonding": 3, "is_polar": false, "nearest_neighbours_Å": {"Cu–S": 2.28, "U–S": 2.72, "Na–S": 2.97}, "neighbours": {"Na": "6 S (2 at 2.97 and 4 at 3.07 Å) [NaS₆ trigonal prism; 2 more S at 3.67 Å]", "Cu": "4 S (2 at 2.28 and 2 at 2.36 Å) and 4 U at 3.28 Å [CuS₄ tetrahedron]", "U": "6 S (4 at 2.72 and 2 at 2.77 Å) and 4 Cu at 3.28 Å [US₆ octahedron]", "S1": "2 Cu at 2.36 Å (112° apart), 2 U at 2.77 Å and 2 Na at 2.97 Å", "S2": "1 Cu at 2.28 Å, 2 U at 2.72 Å and 2 Na at 3.07 Å"}, "shortest_distances_of_other_pairs_Å": {"Na–Cu": 3.45, "Na–Na": 3.92, "Cu–Cu": 3.92, "U–U": 3.92}, "lowest_mixture_of_other_formulas": [{"formula": "Cu2U3S7", "space_group": "P6_3", "share_of_atoms": 0.333, "formation_energy_eV_per_atom": -1.486, "structure_is_from": "the Materials Project"}, {"formula": "Na2US3", "space_group": "C2/m", "share_of_atoms": 0.333, "formation_energy_eV_per_atom": -1.719, "structure_is_from": "the Materials Project"}, {"formula": "Na2Cu3US5", "space_group": "Cmcm", "share_of_atoms": 0.306, "formation_energy_eV_per_atom": -1.079, "structure_is_by_analogy": true}, {"formula": "Cu", "share_of_atoms": 0.028}], "energy_above_that_mixture_meV_per_atom": -17}, "notes_on_the_results": {"notes": ["Through its 6 S, Na shares faces with 2 Na, edges with 3 Cu and 2 U, and corners with 2 Cu and 8 U. Through its 4 S, Cu shares edges with 3 Na and 4 U, and corners with 2 Na and 2 Cu (Cu–S–Cu 112°). Through its 6 S, U shares edges with 2 Na, 4 Cu and 2 U, and corners with 8 Na and 2 U (U–S–U 140°).", "The relaxed crystal is itself among the listed phases, one from OQMD.", "The magnetic order is undecided, since the lowest states are too close to rank with confidence.", "The band gap is indirect, from a point near k = (0.1, 0, 0) to a point near k = (0.38, 1, 0). Both edges of the gap belong to the majority spin. The least direct gap within one spin lies at a point near k = (0.33, 1, 0). r²SCAN puts the filled 5f levels of uranium too high and the empty ones too low, so the real gap may be much wider than r²SCAN's. Here k is in the reciprocal axes of the conventional cell.", "With spin–orbit coupling it has no gap, as the valence and conduction bands, of both spins together, overlap by at least 0.87 eV."]}, "run_times": {"relaxation_and_ground_state": ["The learned potential PET-OMat, first guess at the structure, which DFT may not use (12 atoms): 20 s on 4 vCPUs (AMD EPYC).", "r²SCAN single point, 6 runs (12 atoms): from 13 s (81 k-points, light settings) to 35 s (48 k-points, spin-polarised) on 4 vCPUs (Intel Xeon), summing to 2.5 min.", "r²SCAN single point, 13 runs (spin-polarised): from 11 s (12 atoms, 180 k-points) to 2.8 min (24 atoms, 320 k-points) on 16 vCPUs, summing to 12 min.", "r²SCAN relaxation, 2 runs (80 k-points, spin-polarised): 2.4 min (12 atoms, 7 steps) and 5.8 min (24 atoms, 4 steps) on 16 vCPUs (Intel Xeon).", "r²SCAN relaxation (24 atoms, 320 k-points, spin-polarised, 6 steps): 36 min on 32 vCPUs (Intel Xeon).", "r²SCAN single point (24 atoms, 40 k-points, spin-polarised, light settings): 20 s on 16 vCPUs (AMD EPYC).", "r²SCAN relaxation, with its SCF unconverged (24 atoms, 320 k-points, spin-polarised): 12 min on 16 vCPUs (Intel Xeon).", "r²SCAN single point with band energies, 4 runs (12 atoms, spin-polarised): from 9 s (81 k-points, bands at 18 k-points) to 2.0 min (640 k-points, bands at 101 k-points) on 16 vCPUs, summing to 3.5 min.", "r²SCAN+SOC single point with band energies (12 atoms, 81 k-points, bands at 18 k-points): 40 s on 16 vCPUs (Intel Xeon).", "Together these used 29 vCPU-hours."]}}